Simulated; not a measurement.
{"formula": "K3B6O10Cl", "space_group": "R3m", "property": "the gap and the moments in a hybrid functional", "method": {"name": "a hybrid functional, starting from the crystal as relaxed in r²SCAN", "program": "dft", "settings": {"hybrid": "B3LYP"}, "run_in": "B3LYP", "as_run": ["The DFT code calculated the crystal as relaxed in r²SCAN, with no atom moved, in B3LYP, which has 20% exact exchange at every range, with parameters fitted to molecules."], "in_general": "Bands and any moments are made self-consistent in the hybrid from the ground state's magnetic order, with atoms held and without spin–orbit coupling. The less a crystal screens, the more exact exchange it needs. In our tests against 125 nonmagnetic solids' measured gaps, HSE06 was mostly nearer where PBE0 gave under 5 eV, which averaged 0.5 too wide. PBE0 was nearer above. Beyond 6.5 eV both fell short. The DFT code gives the levels and the moments, and our own scripts find the band edges among them."}, "notes": ["The DFT code calculated the crystal as relaxed in r²SCAN, with no atom moved, in B3LYP, which has 20% exact exchange at every range, with parameters fitted to molecules."], "values": {"band_gap_by_B3LYP_in_eV": 7.22}, "structure": {"cell": {"a": 10.073, "c": 8.86}, "sites": [["K", "9b", 0.1538, 0.8462, 0], ["B", "9b", 0.1506, 0.8494, 0.5538], ["B", "9b", 0.246, 0.754, 0.3354], ["O", "3a", 0, 0, 0.6601], ["O", "9b", 0.2228, 0.7772, 0.4925], ["O", "18c", 0.0994, 0.4319, 0.257], ["Cl", "3a", 0, 0, 0.2098]], "relaxed_in": "r²SCAN", "starting_structure": "a measured one from the Crystallography Open Database"}, "notes_on_the_results": {"notes": ["Band gap (B3LYP): 7.22 eV, direct, at Γ. r²SCAN's own gap is 6.11 eV, and direct."]}, "run_times": {"this_calculation": ["B3LYP single point with band energies (20 atoms, 3×3×3 k-mesh, bands at 3 k-points): 43 s on 16 vCPUs (Intel Xeon)."]}}